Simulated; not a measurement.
{"formula": "AgAuTeSe3", "space_group": "P2_1/m", "property": "point defect", "of": {"defect": "Br on Se's site", "site": ["Se", "4f", 0.0628, 0.0102, 0.2923]}, "method": {"name": "r²SCAN+rVV10 supercell at one k-point, searched from several starting structures in PBEsol, corrected for its size, and set against HSE06's band edges", "program": "VASP 6.6.1, with our DFT code for the band edges and the permittivity, and pydefect 0.10.1 for the correction", "known_error": "Twenty donors' levels were 0.15 eV from measured ones on average, but the seven deeper than 0.1 eV were 0.4 off and the worst 1.4; formation energies were 0.5 eV off for Schottky and Frenkel pairs, nearly all in halides, and a like calculation of neutral oxygen vacancies was 0.8 eV off; those tests had no host whose gap r²SCAN closes."}, "notes": ["Br₂ is taken as no richer than at 1000 K and 1 bar, and all else is at 0 K.", "The remaining notes are on the crystal's structure and ground state.", "r²SCAN+rVV10 puts Cu's and Ag's filled d levels too high, so such a compound's gap is typically 0.6 to 1.1 eV too narrow, and can close."], "caution": "Some of these results are doubtful; see the notes after them.", "structure": {"cell": {"a": 4.437, "b": 7.856, "c": 8.646, "beta": 96.69}, "sites": [["Ag", "2e", 0.4893, 0.25, 0.6482], ["Au", "2a", 0, 0, 0], ["Te", "2e", 0.3828, 0.25, 0.9502], ["Se", "2e", 0.3977, 0.25, 0.35], ["Se", "4f", 0.0628, 0.0102, 0.2923]], "relaxed_in": "r²SCAN+rVV10", "starting_structure": "a calculated one, made by putting other elements into a structure from the Materials Project or the Crystallography Open Database and relaxing it with the learned potential PET-OMat"}, "values": {"host_band_gap_eV": 0.22, "stable_charges": [1, 0], "further_charges_may_be_stable": true, "transition_levels": [{"charges": "+1/0", "above_valence_band_eV": 0.2, "below_conduction_band_eV": 0.02, "kind": "shallow donor"}], "formation_energy_with_fermi_level_at_valence_band_top_eV": {"+1": 1.32, "0": 1.52}, "formation_energy_with_fermi_level_in_mid_gap_eV": 1.43, "growth_for_these_energies": {"favours_the_defect": "most", "chemical_potentials_from_elements_at_0_K_eV": {"Br": -1.08, "Se": -0.05}, "in_equilibrium_with": ["the phases into which the crystal would decompose, in its place", "Br₂ gas at 1000 K and 1 bar", "solid AgSe₂ (structure by analogy)", "solid Ag₂Se from the Materials Project"]}}, "ground_state": {"method": "r²SCAN+rVV10", "program": "our DFT code", "energy_above_hull_meV_per_atom": 36, "magnetic_order": "none"}, "notes_on_the_results": {"notes": ["Charges from +3 to −3 were calculated, in a supercell of 48 atoms whose images lie 11.6 Å apart. There, at one mean-value k-point, away from Γ, VASP relaxed 28 defect structures with PBEsol, and then, with r²SCAN+rVV10, the best at each charge that the defect held. A relaxation stops, often at its first step in the second functional, once it is predicted to gain under 4 meV more in the first or 8 meV in the second, and that gain is counted. One that runs out of steps may have up to 50 meV left. The size correction (after Kumagai and Oba) uses a static permittivity of 11 to 28 by axis, from our DFT code's perturbation theory with r²SCAN. That functional gives this crystal next to no gap, so the permittivity is a rough one, from a coarse k-mesh that avoids the points of high symmetry, and with the response to a field in HSE06. Of two sites it is on the one that is lowest at a charge of +1, by 0.00 eV in PBEsol. Its other charges were started only there, and on another site its levels may differ.", "Aligned by the mean electrostatic potential, HSE06's valence-band top lies 0.25 eV below r²SCAN+rVV10's, and its conduction-band bottom 0.07 eV above r²SCAN+rVV10's, whose bands overlap by 0.10 eV with the supercell's settings. Since its bands meet or nearly do, r²SCAN+rVV10's edges needn't be the same states as HSE06's, so whatever rests on them is rough. Spin–orbit coupling is left out, and may narrow that gap by up to a few tenths of an eV. Unless it is said below, a deep level stays put while those edges move, so its depth changes by that edge's shift.", "The level (+1/0) is shallow: no deeper state of its electron was found by a search that began in PBEsol, and a hydrogen-like model with a calculated band mass of 0.39 free-electron masses binds it by roughly 0.02 eV.", "At a charge of +1, it has 1 Au at 2.56 Å and 1 Se at 2.94 Å, where Se had 1 Se at 2.42 Å, 1 Au at 2.51 Å and 1 Ag at 2.86 Å (of which 1 Ag is now 3.16 Å away).", "These energies put the crystal 36 meV per atom above its competing phases of other formulas, so it is taken as level with them, which narrows the chemical potentials' range or fixes them.", "At a charge of −1 the extra electrons spread widely from each of the search's usual starting structures that settled in PBEsol, whose conduction band lies too low. So four distorted starting structures were relaxed again at a k-point where that band lies 0.17 eV higher. The lowest structure that kept those electrons localised gave no such state back at the usual k-point, with its atoms held. A DX centre isn't ruled out.", "With the Fermi level at the valence-band top, the formation energy is 2.15 eV at a charge of −1, 3.02 eV at −2 and 3.98 eV at −3. By these runs those charges are never stable, and in a larger cell the defect may not keep them.", "With so narrow a gap in r²SCAN the bands are far from parabolic, so the band mass is rough, and so is a shallow level's depth. Only the nearest neighbours are listed, so longer bonds may be left out."]}, "run_times": {"this_property": ["Our DFT code, r²SCAN single point, 2 runs (12 atoms): 9 s (45 k-points) and 44 s (300 k-points) on 4 vCPUs (Intel Xeon 6975P-C).", "Our DFT code, r²SCAN single point with band energies, 3 runs (12 atoms): from 22 s (160 k-points, bands at 10 k-points) to 40 s (160 k-points, bands at 248 k-points) on 4 vCPUs, summing to 85 s.", "Our DFT code, HSE06 single point with band energies (12 atoms, 54 k-points, bands at 7 k-points): 5.2 min on 16 vCPUs (Intel Xeon Platinum 8488C).", "Our DFT code, HSE06 single point (12 atoms, 54 k-points): 3.8 min on 16 vCPUs (AMD EPYC).", "Our DFT code, r²SCAN DFPT permittivity and Born charges with their ground state, stopped by an error (12 atoms, 45 k-points): 8.2 min on 16 vCPUs (Intel Xeon).", "Our DFT code, HSE06 DFPT permittivity and Born charges with their ground state (12 atoms, 45 k-points): 31 min on 32 vCPUs (AMD EPYC).", "Our DFT code, r²SCAN DFPT Γ-point phonons with their ground state (12 atoms, 45 k-points): 69 min on 4 vCPUs (Intel Xeon 6975P-C).", "pydefect, finite-size charge corrections, 33 runs: 1 to 4 s each on 4 vCPUs, summing to 68 s.", "Its runs, timed or not, include those on the perfect crystal, and any on an element, but not those behind its hull of competing phases."]}}